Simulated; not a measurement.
{"material": "SrTiO₃/K₀.₅Ag₀.₅NbO₃ on SrTiO₃(001)", "family": "junctions of perovskite oxides", "design": {"substrate": "SrTiO3", "face": "001", "first": "SrTiO3", "second": "K0.5Ag0.5NbO3"}, "junction": "SrTiO₃/K₀.₅Ag₀.₅NbO₃ on SrTiO₃(001)", "structure": "perovskite", "substrate": "SrTiO₃", "face": "(001)", "method": {"program": "dft", "version": "0.2.0 for most permittivities and relaxations of superlattices", "settings": "PAW at 520 eV. Each layer is relaxed in r²SCAN as a strained bulk crystal. Its band edges are those of a dielectric-dependent hybrid, which is PBE0 with its share of exact exchange set once to the inverse of the layer's electronic permittivity in r²SCAN. r²SCAN adds the shifts from a finer k-mesh and from spin–orbit coupling. The potentials at the atoms of an r²SCAN superlattice line up the two layers, whose middles are held while the interfaces relax, and the barriers are the mean of its two interfaces'."}, "check_against_measurements": {"summary": "The barrier for holes was compared with five measured junctions (Schafranek et al., 2011; Treske et al., 2015; Baniecki et al., 2017; Kim et al., 2019; Hoffmann et al., 2026), which are too few for a verdict. Two of the five are photoemission values that their authors think 0.3 and 0.4 eV too small, and two more junctions were left out since laboratories disagree. Its mean error was 0.58 eV in a value, more than the measured values' mean size of 0.34 eV, and 0.43 eV in a change between two junctions, which beats predicting no change (0.73 eV) only through one of the five. Two barriers calculated as 1.1 eV were measured as 0.16 and 0.30 eV, and one calculated as −0.54 eV as 0.15 eV. HSE06, which hadn't been chosen beforehand, did better on the same five, with 0.37 eV in a value and 0.16 eV in a change. The barrier for electrons did worse than predicting no change, with a mean error of 1.2 eV on six junctions, whose values were derived from valence offsets and gaps, or from tunnelling fits that their authors call underestimates (Kim et al., 2017 and 2019; Cho et al., 2021). Alloys and the gaps are unchecked.", "properties": {"barrier for holes": {"bar": "missed, with too few cases, an error in a change of 0.43 eV, against a bar of 0.35 and 0.73 for predicting no change, and an error in a value of 0.58 eV, against a bar of 0.17", "least_change_taken_as_resolved": "0.75 eV"}}, "failed": {"barrier for electrons": "an error in a change of 0.83 eV, against a bar of 0.13 and 0.27 for predicting no change"}}, "warnings": "An alloy is one small ordered cell, the interfaces are undoped, and the atoms don't vibrate. Whether a layer could be grown, or would relax its strain, separate or take another structure, is untested. Each bulk layer keeps a centre of inversion, so a ferroelectric is calculated unpolarised. The superlattice's free planes can polarise. In five junctions with a titanate, barring their moves in the plane changed the r²SCAN line-up by up to 0.05 eV. Relaxed in the DFT code's r²SCAN, eleven alloys' lattice constants lay from 0.1% below to 0.8% above the interpolated ones, so an alloy's strains can be out by that much. Two B cations in equal amounts are in rock-salt order, whose gap may be far from a random alloy's. The layers share an AO plane at one interface and a BO₂ plane at the other, and the barriers are the mean of the two. Those planes leave no charge even where the cations' valences differ, so any electron gas is left out.", "definitions": "The barrier for electrons is the second layer's conduction edge less the first's, and that for holes is the first's valence edge less the second's. Of the four methods, the last is the result, and the only one that the check against measurements speaks of. The substrate only sets the lattice in the plane. Strain is positive under tension, against a lattice that in an alloy is interpolated linearly between calculated ones.", "barriers_from_the_first_layer_into_the_second_eV": {"r²SCAN": {"electrons": -0.435, "holes": -0.181}, "HSE06": {"electrons": -0.634, "holes": -0.068}, "dielectric-dependent hybrid": {"electrons": -0.611, "holes": -0.215}, "that hybrid with spin–orbit coupling": {"electrons": -0.602, "holes": -0.256}}, "calculated_alignment": "straddling (type I)", "layers": [{"material": "SrTiO₃", "is_an_ordered_model_of_an_alloy": false, "strains_along_the_cell_vectors_in_the_plane_percent": [0.0, 0.0], "principal_strains_in_the_plane_percent": [0.0, 0.0], "strain_along_the_growth_percent": -0.07, "mean_bonds_A": {"Ti–O": 1.955}, "mean_B_O_B_angles_degrees": {"in the plane": 174.8, "across the plane": 172.7}, "electronic_permittivity_r2scan": 5.65, "share_of_exact_exchange": 0.177, "orbitals_of_the_edges_r2scan": {"valence": {"O 2p": 0.995, "Ti 3d": 0.005}, "conduction": {"Ti 3d": 1.0}}, "gap_eV": {"r²SCAN": 2.306, "HSE06": 3.384, "dielectric-dependent hybrid": 3.457, "that hybrid with spin–orbit coupling": 3.447}, "structure_before_relaxing_A": {"symbols": ["O", "O", "O", "O", "O", "O", "O", "O", "O", "O", "O", "O", "Ti", "Ti", "Ti", "Ti", "Sr", "Sr", "Sr", "Sr"], "cell": [[5.524, 0.0, 0.0], [0.0, 5.524, 0.0], [0.0, 0.0, 7.812]], "positions": [[1.2429, 1.5191, -0.195303], [4.0049, 1.2429, 0.195303], [1.5191, 4.2811, -0.195303], [4.2811, 4.0049, 0.195303], [0.276196, 0.0, 1.953], [2.485804, 2.762, 1.953], [1.2429, 1.5191, 4.101303], [4.0049, 1.2429, 3.710697], [1.5191, 4.2811, 4.101303], [4.2811, 4.0049, 3.710697], [-0.276196, 0.0, 5.859], [3.038196, 2.762, 5.859], [0.0, 0.0, 0.0], [2.762, 2.762, 0.0], [0.0, 0.0, 3.906], [2.762, 2.762, 3.906], [2.762, 0.0, 1.953], [0.0, 2.762, 1.953], [2.762, 0.0, 5.859], [0.0, 2.762, 5.859]]}, "structure_after_relaxing_A": {"symbols": ["O", "O", "O", "O", "O", "O", "O", "O", "O", "O", "O", "O", "Ti", "Ti", "Ti", "Ti", "Sr", "Sr", "Sr", "Sr"], "cell": [[5.524, 0.0, 0.0], [0.0, 5.524, 0.0], [0.0, 0.0, 7.806598]], "positions": [[1.380011, 1.382032, 7.718395], [4.142011, 1.379968, 0.088204], [1.381989, 4.144032, 7.718395], [4.143989, 4.141968, 0.088204], [0.123908, 0.000296, 1.95165], [2.638092, 2.762296, 1.95165], [1.380011, 1.382032, 3.991503], [4.142011, 1.379968, 3.815095], [1.381989, 4.144032, 3.991503], [4.143989, 4.141968, 3.815095], [5.400092, -0.000296, 5.854949], [2.885908, 2.761704, 5.854949], [0.0, -0.0, -0.0], [2.762, 2.762, -0.0], [0.0, -0.0, 3.903299], [2.762, 2.762, 3.903299], [2.764419, -0.000317, 1.95165], [-0.002419, 2.761683, 1.95165], [2.759581, 0.000317, 5.854949], [0.002419, 2.762317, 5.854949]]}}, {"material": "K₀.₅Ag₀.₅NbO₃", "is_an_ordered_model_of_an_alloy": true, "strains_along_the_cell_vectors_in_the_plane_percent": [-1.41, -1.41], "principal_strains_in_the_plane_percent": [-1.41, -1.41], "strain_along_the_growth_percent": 0.94, "mean_bonds_A": {"Nb–O": 1.982}, "mean_B_O_B_angles_degrees": {"in the plane": 165.8, "across the plane": 168.6}, "electronic_permittivity_r2scan": 6.3, "share_of_exact_exchange": 0.159, "orbitals_of_the_edges_r2scan": {"valence": {"O 2p": 0.47, "Ag 4d": 0.529}, "conduction": {"Nb 4d": 1.0}}, "gap_eV": {"r²SCAN": 1.689, "HSE06": 2.682, "dielectric-dependent hybrid": 2.632, "that hybrid with spin–orbit coupling": 2.588}, "structure_before_relaxing_A": {"symbols": ["O", "O", "O", "O", "O", "O", "O", "O", "O", "O", "O", "O", "Nb", "Nb", "Nb", "Nb", "K", "Ag", "K", "Ag"], "cell": [[5.524, 0.0, 0.0], [0.0, 5.524, 0.0], [0.0, 0.0, 7.991801]], "positions": [[1.2429, 1.5191, -0.199791], [4.0049, 1.2429, 0.199791], [1.5191, 4.2811, -0.199791], [4.2811, 4.0049, 0.199791], [0.276206, 0.0, 1.99795], [2.485794, 2.762, 1.99795], [1.2429, 1.5191, 4.195691], [4.0049, 1.2429, 3.796109], [1.5191, 4.2811, 4.195691], [4.2811, 4.0049, 3.796109], [-0.276206, 0.0, 5.99385], [3.038206, 2.762, 5.99385], [0.0, 0.0, 0.0], [2.762, 2.762, 0.0], [0.0, 0.0, 3.9959], [2.762, 2.762, 3.9959], [2.762, 0.0, 1.99795], [0.0, 2.762, 1.99795], [2.762, 0.0, 5.99385], [0.0, 2.762, 5.99385]]}, "structure_after_relaxing_A": {"symbols": ["O", "O", "O", "O", "O", "O", "O", "O", "O", "O", "O", "O", "Nb", "Nb", "Nb", "Nb", "K", "Ag", "K", "Ag"], "cell": [[5.524, 0.0, 0.0], [0.0, 5.524, 0.0], [0.0, 0.0, 7.998595]], "positions": [[1.240899, 1.521101, 7.789851], [4.001906, 1.239904, -8e-06], [1.522094, 4.284096, 7.998603], [4.283101, 4.002899, 0.208744], [0.102548, 0.170794, 1.999649], [2.591275, 2.6594, 1.999649], [1.240899, 1.521101, 4.208041], [4.001906, 1.239904, 3.999306], [1.522094, 4.284096, 3.999289], [4.283101, 4.002899, 3.790554], [5.421452, -0.170794, 5.998946], [2.932725, 2.8646, 5.998946], [-0.0, -0.0, 0.0], [2.762, 2.762, 0.0], [-0.0, -0.0, 3.999297], [2.762, 2.762, 3.999297], [2.789783, -0.027762, 1.999649], [0.019536, 2.742438, 1.999649], [2.734217, 0.027762, 5.998946], [-0.019536, 2.781562, 5.998946]]}}], "superlattice": {"thicknesses_A": {"K₀.₅Ag₀.₅NbO₃": 22.0, "SrTiO₃": 25.4}, "atoms_held": [1, 3, 6, 8, 11, 14, 17, 20, 23, 26, 29, 31, 34, 36, 39, 42, 45, 48, 51, 53, 56, 59, 63, 66, 70, 73, 76, 79, 82, 85, 89, 92, 95, 98, 102, 105, 108, 111, 115, 118], "structure_before_relaxing_A": {"symbols": ["O", "O", "O", "O", "O", "O", "O", "O", "O", "O", "O", "O", "O", "O", "O", "O", "O", "O", "O", "O", "O", "O", "O", "O", "O", "O", "O", "O", "O", "O", "O", "O", "O", "Nb", "Nb", "Nb", "Nb", "Nb", "Nb", "Nb", "Nb", "Nb", "Nb", "Nb", "K", "K", "K", "Ag", "Ag", "Ag", "K", "K", "Ag", "Ag", "Ag", "O", "O", "O", "O", "O", "O", "O", "O", "O", "O", "O", "O", "O", "O", "O", "O", "O", "O", "O", "O", "O", "O", "O", "O", "O", "O", "O", "O", "O", "O", "O", "O", "O", "O", "O", "O", "O", "O", "O", "Ti", "Ti", "Ti", "Ti", "Ti", "Ti", "Ti", "Ti", "Ti", "Ti", "Ti", "Ti", "Ti", "Sr", "Sr", "Sr", "Sr", "Sr", "Sr", "Sr", "Sr", "Sr", "Sr", "Sr", "Sr", "Sr"], "cell": [[5.524, 0.0, 0.0], [0.0, 5.524, 0.0], [0.0, 0.0, 47.36758]], "positions": [[1.240899, 1.521101, 47.158836], [1.240899, 1.521101, 7.789851], [1.240899, 1.521101, 15.788446], [4.001906, 1.239904, 7.998587], [4.001906, 1.239904, 15.997182], [1.522094, 4.284096, 8e-06], [1.522094, 4.284096, 7.998603], [1.522094, 4.284096, 15.997198], [4.283101, 4.002899, 8.207339], [4.283101, 4.002899, 16.205934], [0.102548, 0.170794, 1.999649], [0.102548, 0.170794, 9.998244], [0.102548, 0.170794, 17.996839], [2.591275, 2.6594, 1.999649], [2.591275, 2.6594, 9.998244], [2.591275, 2.6594, 17.996839], [1.240899, 1.521101, 4.208041], [1.240899, 1.521101, 12.206636], [1.240899, 1.521101, 20.205231], [4.001906, 1.239904, 3.999306], [4.001906, 1.239904, 11.997901], [4.001906, 1.239904, 19.996496], [1.522094, 4.284096, 3.999289], [1.522094, 4.284096, 11.997884], [1.522094, 4.284096, 19.996479], [4.283101, 4.002899, 3.790554], [4.283101, 4.002899, 11.789149], [4.283101, 4.002899, 19.787744], [5.421452, 5.353206, 5.998946], [5.421452, 5.353206, 13.997541], [2.932725, 2.8646, 5.998946], [2.932725, 2.8646, 13.997541], [2.932725, 2.8646, 21.996136], [-0.0, 0.0, 0.0], [-0.0, 0.0, 7.998595], [-0.0, 0.0, 15.99719], [2.762, 2.762, 7.998595], [2.762, 2.762, 15.99719], [-0.0, 0.0, 3.999297], [-0.0, 0.0, 11.997892], [-0.0, 0.0, 19.996487], [2.762, 2.762, 3.999297], [2.762, 2.762, 11.997892], [2.762, 2.762, 19.996487], [2.789783, 5.496238, 1.999649], [2.789783, 5.496238, 9.998244], [2.789783, 5.496238, 17.996839], [0.019536, 2.742438, 1.999649], [0.019536, 2.742438, 9.998244], [0.019536, 2.742438, 17.996839], [2.734217, 0.027762, 5.998946], [2.734217, 0.027762, 13.997541], [5.504464, 2.781562, 5.998946], [5.504464, 2.781562, 13.997541], [5.504464, 2.781562, 21.996136], [1.380011, 1.382032, 23.859582], [1.380011, 1.382032, 31.66618], [1.380011, 1.382032, 39.472778], [4.142011, 1.379968, 24.035989], [4.142011, 1.379968, 31.842587], [4.142011, 1.379968, 39.649185], [4.142011, 1.379968, 0.088204], [1.381989, 4.144032, 23.859582], [1.381989, 4.144032, 31.66618], [1.381989, 4.144032, 39.472778], [4.143989, 4.141968, 24.035989], [4.143989, 4.141968, 31.842587], [4.143989, 4.141968, 39.649185], [4.143989, 4.141968, 0.088204], [0.123908, 0.000296, 25.899435], [0.123908, 0.000296, 33.706033], [0.123908, 0.000296, 41.512631], [2.638092, 2.762296, 25.899435], [2.638092, 2.762296, 33.706033], [2.638092, 2.762296, 41.512631], [1.380011, 1.382032, 27.939288], [1.380011, 1.382032, 35.745886], [1.380011, 1.382032, 43.552484], [4.142011, 1.379968, 27.76288], [4.142011, 1.379968, 35.569478], [4.142011, 1.379968, 43.376076], [1.381989, 4.144032, 27.939288], [1.381989, 4.144032, 35.745886], [1.381989, 4.144032, 43.552484], [4.143989, 4.141968, 27.76288], [4.143989, 4.141968, 35.569478], [4.143989, 4.141968, 43.376076], [5.400092, 5.523704, 21.996136], [5.400092, 5.523704, 29.802734], [5.400092, 5.523704, 37.609332], [5.400092, 5.523704, 45.41593], [2.885908, 2.761704, 29.802734], [2.885908, 2.761704, 37.609332], [2.885908, 2.761704, 45.41593], [0.0, 0.0, 23.947785], [0.0, 0.0, 31.754383], [0.0, 0.0, 39.560981], [2.762, 2.762, 23.947785], [2.762, 2.762, 31.754383], [2.762, 2.762, 39.560981], [2.762, 2.762, -0.0], [0.0, 0.0, 27.851084], [0.0, 0.0, 35.657682], [0.0, 0.0, 43.46428], [2.762, 2.762, 27.851084], [2.762, 2.762, 35.657682], [2.762, 2.762, 43.46428], [2.764419, 5.523683, 25.899435], [2.764419, 5.523683, 33.706033], [2.764419, 5.523683, 41.512631], [5.521581, 2.761683, 25.899435], [5.521581, 2.761683, 33.706033], [5.521581, 2.761683, 41.512631], [2.759581, 0.000317, 21.996136], [2.759581, 0.000317, 29.802734], [2.759581, 0.000317, 37.609332], [2.759581, 0.000317, 45.41593], [0.002419, 2.762317, 29.802734], [0.002419, 2.762317, 37.609332], [0.002419, 2.762317, 45.41593]]}, "structure_after_relaxing_A": {"symbols": ["O", "O", "O", "O", "O", "O", "O", "O", "O", "O", "O", "O", "O", "O", "O", "O", "O", "O", "O", "O", "O", "O", "O", "O", "O", "O", "O", "O", "O", "O", "O", "O", "O", "Nb", "Nb", "Nb", "Nb", "Nb", "Nb", "Nb", "Nb", "Nb", "Nb", "Nb", "K", "K", "K", "Ag", "Ag", "Ag", "K", "K", "Ag", "Ag", "Ag", "O", "O", "O", "O", "O", "O", "O", "O", "O", "O", "O", "O", "O", "O", "O", "O", "O", "O", "O", "O", "O", "O", "O", "O", "O", "O", "O", "O", "O", "O", "O", "O", "O", "O", "O", "O", "O", "O", "O", "Ti", "Ti", "Ti", "Ti", "Ti", "Ti", "Ti", "Ti", "Ti", "Ti", "Ti", "Ti", "Ti", "Sr", "Sr", "Sr", "Sr", "Sr", "Sr", "Sr", "Sr", "Sr", "Sr", "Sr", "Sr", "Sr"], "cell": [[5.524, 0.0, 0.0], [0.0, 5.524, 0.0], [0.0, 0.0, 47.36758]], "positions": [[1.368795, 1.417167, 47.151805], [1.240899, 1.521101, 7.789851], [1.204215, 1.547161, 15.769592], [4.001906, 1.239904, 7.998587], [3.96278, 1.222083, 16.005511], [1.486639, 4.197442, -0.109738], [1.522094, 4.284096, 7.998603], [1.491155, 4.278376, 16.003387], [4.283101, 4.002899, 8.207339], [4.253072, 4.019615, 16.208702], [0.101733, 0.166507, 2.009127], [0.102548, 0.170794, 9.998244], [0.113293, 0.194517, 17.998388], [2.582523, 2.674793, 1.996728], [2.591275, 2.6594, 9.998244], [2.5651, 2.65539, 18.001438], [1.188408, 1.558938, 4.213688], [1.240899, 1.521101, 12.206636], [1.249318, 1.522107, 20.252952], [3.953422, 1.204881, 3.98025], [4.001906, 1.239904, 11.997901], [3.952416, 1.143496, 20.049925], [1.50772, 4.299332, 3.992743], [1.522094, 4.284096, 11.997884], [1.648171, 4.370838, 20.06894], [4.274889, 4.004915, 3.78767], [4.283101, 4.002899, 11.789149], [4.385398, 3.904926, 19.733979], [5.414552, 5.350263, 6.001897], [5.421452, 5.353206, 13.997541], [2.923058, 2.860477, 5.998261], [2.932725, 2.8646, 13.997541], [2.965719, 2.878837, 21.955793], [-0.016464, -0.004375, 0.078801], [0.0, 0.0, 7.998595], [0.075897, 0.015794, 15.994264], [2.762, 2.762, 7.998595], [2.843933, 2.752585, 16.007764], [0.082124, 0.016156, 4.048018], [0.0, 0.0, 11.997892], [-0.065341, -0.052453, 20.000021], [2.8536, 2.750831, 3.955131], [2.762, 2.762, 11.997892], [2.693394, 2.75045, 20.018185], [2.796742, 5.486924, 1.95078], [2.789783, 5.496238, 9.998244], [2.79761, 5.483025, 17.990618], [0.042501, 2.771749, 1.947067], [0.019536, 2.742438, 9.998244], [0.037444, 2.716253, 17.987005], [2.749795, 0.023429, 6.003773], [2.734217, 0.027762, 13.997541], [5.513594, 2.79013, 6.00779], [5.504464, 2.781562, 13.997541], [5.497724, 2.750091, 22.158306], [1.336996, 1.416044, 23.799506], [1.380011, 1.382032, 31.66618], [1.374441, 1.385488, 39.45514], [4.074554, 1.329963, 24.013867], [4.142011, 1.379968, 31.842587], [4.138463, 1.373495, 39.631384], [4.085242, 1.305175, -0.071743], [1.423071, 4.200331, 23.958178], [1.381989, 4.144032, 31.66618], [1.386383, 4.149556, 39.486627], [4.132531, 4.146295, 24.137958], [4.143989, 4.141968, 31.842587], [4.150143, 4.137927, 39.659075], [4.258542, 4.019393, 0.122925], [0.123221, 0.071462, 25.896216], [0.123908, 0.000296, 33.706033], [0.121248, 0.04027, 41.508404], [2.632063, 2.691519, 25.896447], [2.638092, 2.762296, 33.706033], [2.642013, 2.719548, 41.506392], [1.396253, 1.367686, 27.972328], [1.380011, 1.382032, 35.745886], [1.395322, 1.362155, 43.58261], [4.158122, 1.395015, 27.792771], [4.142011, 1.379968, 35.569478], [4.160575, 1.396911, 43.41315], [1.371168, 4.131493, 27.90751], [1.381989, 4.144032, 35.745886], [1.359765, 4.123433, 43.495765], [4.13388, 4.153893, 27.732145], [4.143989, 4.141968, 35.569478], [4.123076, 4.162044, 43.327556], [5.387921, 5.344904, 21.955103], [5.399902, 5.503635, 29.800696], [5.400092, 5.523704, 37.609332], [5.40705, 5.434445, 45.404098], [2.885863, 2.783545, 29.800735], [2.885908, 2.761704, 37.609332], [2.888862, 2.841655, 45.409101], [-0.003491, -0.005046, 23.961062], [0.0, 0.0, 31.754383], [-0.001178, 0.005041, 39.552273], [2.77, 2.776479, 23.965251], [2.762, 2.762, 31.754383], [2.761644, 2.758861, 39.569017], [2.72547, 2.747615, 0.046077], [-0.005953, 0.002851, 27.852181], [0.0, 0.0, 35.657682], [0.001452, -0.003822, 43.442015], [2.757578, 2.754899, 27.854311], [2.762, 2.762, 35.657682], [2.763094, 2.767439, 43.481411], [2.75847, 5.525877, 25.916389], [2.764419, 5.523683, 33.706033], [2.763194, 5.526552, 41.502021], [5.523322, 2.758057, 25.870962], [5.521581, 2.761683, 33.706033], [5.523124, 2.762893, 41.50637], [2.728413, 0.023795, 22.118936], [2.758722, -0.004782, 29.804888], [2.759581, 0.000317, 37.609332], [2.75756, -0.000794, 45.370413], [0.001184, 2.762445, 29.79848], [0.002419, 2.762317, 37.609332], [-0.012281, 2.763976, 45.393179]]}}, "run_times": ["r²SCAN relaxation of a strained layer in the DFT code, 2 runs (20 atoms): 23 to 38 s each on 16 vCPUs (AMD EPYC).", "r²SCAN bands and permittivity of a strained layer in the DFT code (20 atoms): 263 s on 16 vCPUs (AMD EPYC).", "r²SCAN, HSE06, dielectric-dependent hybrid and spin–orbit levels of a strained layer in the DFT code, 2 runs (20 atoms): 81 to 90 s each on 16 vCPUs (AMD EPYC).", "r²SCAN relaxation of a strained layer in the DFT code, 2 runs (20 atoms): 23 to 39 s each on 16 vCPUs (AMD EPYC).", "r²SCAN bands and permittivity of a strained layer in the DFT code (20 atoms): 45 s on 16 vCPUs (AMD EPYC).", "r²SCAN relaxation of the superlattice (120 atoms): 372 s on 16 vCPUs (Intel Xeon)."]}